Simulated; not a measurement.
{"formula": "Cu3GeO4", "space_group": "Cm", "property": "band gap", "method": {"name": "HSE06, without phonons or spin–orbit coupling", "program": "dft", "known_error": "We have no test on such magnets, and in our tests on 44 magnetic insulators of 3d metals HSE06 missed the measured gap by 0.7 eV on average."}, "notes": ["The least direct gap is taken within one spin.", "HSE06's band edges were sought on its k-mesh, at points where the ground state's bands lie at or near their edges, and where its own levels pointed to a narrower gap. So a place that symmetry doesn't fix is usually taken from those bands, and is only rough.", "Coordinates of k are in the reciprocal axes of the conventional cell.", "The remaining notes are on the crystal's structure and ground state.", "r²SCAN binds monovalent Cu in oxides too weakly against divalent Cu and the metal, by about 0.1 eV for each Cu atom in our test against measurement. So it makes Cu₂O unstable against CuO and Cu, though the real one is stable.", "Without a U, r²SCAN can turn an insulating oxide or halide with moments into a metal.", "r²SCAN can give a metal moments that are too large, or that the real one lacks, and can choose the wrong order."], "caution": "The crystal's structure or ground state is in some doubt; see the notes after the results.", "structure": {"cell": {"a": 6.321, "b": 6.408, "c": 5.472, "beta": 122.81}, "sites": [["Cu", "2a", 0, 0, 0], ["Cu", "4b", 0.0251, 0.2224, 0.6063], ["Ge", "2a", 0.5724, 0, 0.1437], ["O", "2a", 0.4825, 0, 0.396], ["O", "2a", 0.908, 0, 0.3141], ["O", "4b", 0.449, 0.2143, 0.9039]], "relaxed_in": "r²SCAN", "starting_structure": "a guess, made by putting other elements into a known structure and scaling its cell"}, "values": {"band_gap_eV": 0.33, "gap_type": "indirect", "valence_top_at": "zone-boundary point k = (1, 0, −0.5)", "conduction_bottom_at": "near k = (0, 0, 0.2)", "least_direct_gap_eV": 0.43, "least_direct_gap_at": "zone-boundary point k = (0, 1, 0)", "sizes_of_the_largest_moments_within_atomic_spheres_μB": {"Cu": 0.53}}, "ground_state": {"method": "r²SCAN", "program": "dft", "energy_above_hull_meV_per_atom": 122, "band_gap_eV": 0.0, "magnetic_order": "ferromagnetic", "kind_of_order_is_decided_in_this_method": false}, "notes_on_the_results": {"notes": ["Both edges belong to the minority spin.", "The remaining notes are on the crystal's structure and ground state.", "The crystal's relaxation began in space group I-42m with 8 atoms in the primitive cell, and didn't keep that symmetry.", "The magnetic order is undecided, since the lowest states are too close to rank with confidence."]}, "run_times": {"this_property": ["HSE06 single point with band energies, 2 runs (8 atoms, 180 k-points, spin-polarised): 58 s (bands at 10 k-points) and 63 s (bands at 5 k-points) on 16 vCPUs (AMD EPYC).", "PBEsol+U single point, 2 runs (8 atoms, 32 k-points, spin-polarised): 7 s each on 4 vCPUs (AMD EPYC).", "PBEsol+U search for the lowest filling of the orbitals (8 atoms, 32 k-points, spin-polarised, light settings): 10 s on 4 vCPUs (AMD EPYC).", "HSE06 single point with band energies (8 atoms, 180 k-points, bands at 10 k-points, spin-polarised): 4.7 min on 16 vCPUs (AMD EPYC).", "Together these used 1.8 vCPU-hours."]}}